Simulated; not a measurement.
{"formula": "V5Mo4Pd", "space_group": "P4/mmm", "property": "optical response and colour of a metal", "method": {"name": "r²SCAN", "program": "dft", "known_error": "In our tests on 21 metals, its reflectance near 633 nm missed the measured one by 4 percentage points in the median, but by 19 to 28 in copper, TiN and AuAl₂, and in an earlier test by 38 in VN."}, "notes": ["The spectrum is that of independent particles, without local fields or spin–orbit coupling. The free electrons' damping isn't calculated, but taken as 0.1 eV. The transitions between bands are smeared by 0.1 eV, and their lifetimes, which would smooth peaks and dips, are left out.", "A reflectance is a flat surface's at normal incidence, and the colour is that of its mirror reflection in daylight. They and ε are means over polarisations. The film is free-standing and has that mean ε, and the sunlight is AM1.5G. The sphere is far smaller than the wavelength, and a value for a range is a mean over photon energy. The dip is the lowest clear local minimum from 390 to 750 nm, and its place is only rough.", "These are the figures of the magnetic order that is given, and can change much with that order. The plasma energy and colour can be far off if the moments are false.", "The lowest plasmon is taken as the first energy at which ε₁ rises through zero with an ε₂ under 2, or under 5 if that zero is sharp. The strongest peak of energy loss can lie far higher. Over 8 eV ε₁ often grazes zero, so the plasmon can be many eV wide, and another zero could have counted. Its energy hasn't been tested against measurement.", "The remaining notes are on the crystal's structure and ground state.", "r²SCAN can give a metal moments that are too large, or that the real one lacks, and can choose the wrong order."], "caution": "The crystal's structure or ground state is in some doubt; see the notes after the results.", "structure": {"cell": {"a": 3.07, "c": 15.246}, "sites": [["V", "1a", 0, 0, 0], ["V", "2g", 0, 0, 0.2002], ["V", "2g", 0, 0, 0.3941], ["Mo", "2h", 0.5, 0.5, 0.0998], ["Mo", "2h", 0.5, 0.5, 0.3007], ["Pd", "1d", 0.5, 0.5, 0.5]], "relaxed_in": "r²SCAN", "starting_structure": "a calculated one from the Alexandria database"}, "values": {"unscreened_plasma_energy_of_free_electrons_eV": 4.7, "least_unscreened_plasma_energy_over_polarisations_eV": 3.67, "polarisation_of_plasmon_and_onset": "across c", "lowest_plasmon_eV": 11.3, "interband_onset_eV": null, "reflectance_percent": {"450 nm": 56, "550 nm": 60, "633 nm": 63, "650 nm": 64}, "permittivity_at_633_nm": {"ε1": -6.3, "ε2": 27}, "dip_in_reflectance": {"wavelength_nm": 430, "reflectance_percent": 55}, "interband_ε2": {"0.5 eV": 123, "0.75 eV": 84, "1 eV": 69, "1.25 eV": 52, "1.5 eV": 37, "2 eV": 27, "3 eV": 23, "5 eV": 14}, "plasmonic_quality_−ε1/ε2_at_633_nm": 0.23, "colour_CIELAB": {"L*": 82, "a*": 1, "b*": 4, "C*": 4}, "sunlight_absorbed_by_an_opaque_piece_percent": 33, "daylight_through_a_10_nm_film_percent": 16, "width_of_hyperbolic_range_eV": 0.0, "absorption_of_a_small_sphere_in_water_um2_per_um3": {"400 to 700 nm": 11, "700 to 1350 nm": 3.1}, "mean_interband_ε2_from_800_to_2500_nm": 69}, "ground_state": {"method": "r²SCAN", "program": "dft", "energy_above_hull_meV_per_atom": 34, "magnetic_order": "ferromagnetic", "kind_of_order_is_decided_in_this_method": false}, "notes_on_the_results": {"notes": ["The free electrons' plasma energy is 4.70 eV (5.1 across c and 3.7 along c). The plasmon is given for light polarised across c, where the crystal conducts best. With the transitions between bands, the lowest plasmon lies at 11.30 eV, where that polarisation's ε₁ rises through zero and ε₂, with the free electrons' part, is 1.2.", "For light polarised across c, the ε₂ of the transitions between bands is already over 1 at 0.3 eV, the lowest energy that is looked at, so no onset is given. A clear window, in which it stays under 1 just above the plasmon, is looked for only where the plasmon lies under 5 eV.", "The absorption of a small sphere of it in water has no strong, clear peak between 0.5 and 5 eV, but rises to 30 μm² per μm³ by 5 eV. The sphere's plasmon needs ε₁ near −3.5 and a small ε₂.", "From 2.74 eV to 3.43 eV, ε₁ is negative for one polarisation and positive for another. But to count as hyperbolic it has to be larger in size than ε₂ in both, and no such range is 0.05 eV wide. Within that stretch it comes nearest at 3.08 eV, where ε is −1.0 + 23i across c and 1.3 + 23i along c.", "The remaining notes are on the crystal's structure and ground state.", "The magnetic order is undecided, since the lowest states are too close to rank with confidence."]}, "run_times": {"this_property": ["r²SCAN single point with independent-particle optics (10 atoms, 800 k-points, 167 bands, k·p interpolation between the k-points, spin-polarised): 1.8 min on 16 vCPUs (AMD EPYC)."]}}